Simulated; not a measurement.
{"formula": "Ba3InP", "space_group": "C2/m", "property": "relaxed structure and formation energy", "method": {"name": "r²SCAN+rVV10", "program": "dft"}, "notes": ["The hull is built from a list of measured and predicted phases of these elements, in the same method. Most of those were relaxed by a learned potential and then loosely by DFT, which in a few left the potential's cell as it was.", "The states at the Fermi level are averaged over about 0.1 eV.", "A label such as Ba1 counts that element's sites, in the structure's order.", "The formation energy is relative to bcc Ba, fcc In and black P (measured enthalpies usually start from red P or else from white P, which lies higher).", "Our list of phases has no other structure of this formula, so none was compared."], "caution": "Some of these results are doubtful; see the notes after them.", "values": {"formation_energy_eV_per_atom": -0.817, "energy_above_hull_meV_per_atom": 65, "cohesive_energy_eV_per_atom": 3.39, "band_gap_eV": 0.0, "states_at_fermi_level_per_eV_per_atom": 0.42, "unenhanced_sommerfeld_coefficient_mJ_per_K2_per_mol_of_atoms": 0.99, "density_g_per_cm3": 4.49, "volume_Å3_per_atom": 41.26, "magnetic_order": "ferromagnetic", "kind_of_order_is_decided_in_this_method": false, "net_moment_μB_per_formula_unit": 0.32, "dimensions_of_bonding": 3, "is_polar": false, "nearest_neighbours_Å": {"In–In": 2.9, "Ba–P": 3.06}, "neighbours": {"Ba1": "2 P at 3.06 and 3.13 Å (90° apart)", "Ba2": "1 P at 3.15 Å and 3 In (2 at 3.68 and 1 at 3.71 Å)", "Ba3": "3 P (1 at 3.15 and 2 at 3.21 Å) [BaP₃, with angles of 87 and 160°]", "In": "1 In at 2.90 Å and 3 Ba (2 at 3.68 and 1 at 3.71 Å)", "P": "6 Ba at 3.06 to 3.21 Å [PBa₆ octahedron, angles 80 to 99°]"}, "shortest_distances_of_other_pairs_Å": {"Ba–Ba": 3.84}, "lowest_mixture_of_other_formulas": [{"formula": "Ba5P3", "space_group": "P6_3/mcm", "share_of_atoms": 0.533, "formation_energy_eV_per_atom": -1.191, "structure_is_by_analogy": true}, {"formula": "BaIn", "space_group": "Cmcm", "share_of_atoms": 0.314, "formation_energy_eV_per_atom": -0.594, "structure_is_from": "the Materials Project"}, {"formula": "Ba28In11", "space_group": "Imm2", "share_of_atoms": 0.153, "formation_energy_eV_per_atom": -0.398, "structure_is_by_analogy": true}], "energy_above_that_mixture_meV_per_atom": 65}, "structure": {"cell": {"a": 14.352, "b": 6.311, "c": 9.628, "beta": 108.86}, "sites": [["Ba", "4i", 0.0853, 0, 0.2344], ["Ba", "4i", 0.1881, 0, 0.6555], ["Ba", "4i", 0.3679, 0, 0.1104], ["In", "4i", 0.4085, 0, 0.534], ["P", "4i", 0.1388, 0, 0.9512]], "relaxed_in": "r²SCAN+rVV10", "before_relaxation": {"source": "a calculated one from the Alexandria database", "space_group": "C2/m", "cell": {"a": 14.362, "b": 6.412, "c": 9.857, "beta": 108.32}, "sites": [["Ba", "4i", 0.0888, 0, 0.2253], ["Ba", "4i", 0.1789, 0, 0.6456], ["Ba", "4i", 0.3656, 0, 0.1061], ["In", "4i", 0.4086, 0, 0.5401], ["P", "4i", 0.1373, 0, 0.9399]]}}, "notes_on_the_results": {"notes": ["DFT reaches this structure both by itself and after a learned potential has taken the relaxation's first steps. No distortion of lower symmetry was looked for, except any that an order of spins or orbitals brings, so the crystal may be unstable against one.", "Through its 2 P, Ba1 shares an edge with 1 Ba, and corners with 8 Ba (Ba–P–Ba 86 to 179°). Through its 1 P, Ba2 shares corners with 5 Ba (Ba–P–Ba 80 to 179°). Through its 3 P, Ba3 shares edges with 2 Ba, and corners with 11 Ba (Ba–P–Ba 80 to 175°). That count leaves out In.", "The magnetic order is undecided, since no order with opposed spins was tried. DFT often gives a metal weak moments that the real one lacks, so this one's may not be real."], "on_the_method": {"known_error": "On compounds with a large volume per atom in our tests, it missed measured formation enthalpies by 0.06 eV per atom and volumes by 1.7% on average. Its competing phases and elements may have used any of our builds. Put on one zero, their energies agreed within 0.13 meV per atom in nine of ten, but about one magnetic run in fifty ended in another state."}}, "run_times": {"relaxation_and_ground_state": ["The learned potential PET-MAD, first guess at the structure, which DFT may not use (10 atoms): 14 s on 4 vCPUs (AMD EPYC).", "r²SCAN+rVV10 single point, 2 runs (10 atoms, 30 k-points, spin-polarised): 24 to 25 s each on 4 vCPUs (AMD EPYC).", "r²SCAN+rVV10 single point, 3 runs (10 atoms, 96 k-points, light settings): from 5 s to 14 s (spin-polarised) on 16 vCPUs (AMD EPYC), summing to 30 s.", "r²SCAN+rVV10 relaxation, 4 runs (10 atoms): from 21 s (240 k-points, 5 steps) to 46 s (100 k-points, spin-polarised, 7 steps) on 16 vCPUs (AMD EPYC), summing to 2.0 min.", "r²SCAN+rVV10 single point with band energies (10 atoms, 240 k-points, bands at 164 k-points, spin-polarised): 50 s on 16 vCPUs (AMD EPYC).", "Together these used 58 vCPU-minutes."]}}